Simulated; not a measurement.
{"formula": "RbNaMgP2O7", "space_group": "Cmc2_1", "property": "phonon spectrum", "method": {"name": "harmonic phonons by finite displacements in r²SCAN", "program": "Our DFT code for the forces and phonopy 4.13 for the interpolation, with our own scripts for the force constants and sums", "known_error": "In our tests of r²SCAN, 11 of 136 crystals with a measured structure had an imaginary mode, and in 7 crystals whose lowest mode was at 20i to 73i cm⁻¹, VASP's lay within 9 cm⁻¹ of it."}, "notes": ["The force constants are from frozen waves at 6 distinct wavevectors, on a superlattice that is at least 10 Å across.", "The LO–TO splitting is from Born charges and ε∞ found by perturbation theory in our DFT code with r²SCAN.", "The optical frequencies at Γ are without the shift of the longitudinal modes.", "The zone's boundary is listed only where a wave doubles the cell.", "The dispersion's lines are in the reciprocal axes of the conventional cell, and run from Γ up to the wave that doubles the primitive cell. A point with * is interpolated, which is least sure for the lowest branches, and can make a real mode imaginary. At ζ = 0 the longitudinal modes have their shift for that direction.", "A negative frequency is an imaginary one.", "Wavevectors q are in the reciprocal axes of the conventional cell. After ≡ comes the shortest equivalent one.", "The remaining notes are on the crystal's structure and ground state.", "A real form can lie above another if it is made at high pressure or temperature. DFT can also misrank two forms, as r²SCAN puts rutile above anatase, and hcp Co above bcc.", "The gap in r²SCAN is typically 20 to 30% too narrow, by our tests."], "caution": "Some of these results are doubtful; see the notes after them.", "values": {"has_imaginary_modes": true, "most_imaginary_frequency_cm-1": -69, "most_imaginary_at": "q = (1, 0, 0) ≡ (0, 1, 0)", "highest_frequency_cm-1": 1246, "optical_frequencies_at_gamma_cm-1": [-68, -37, 48, 60, 60, 65, 67, 68, 77, 79, 86, 107, 118, 135, 153, 154, 155, 163, 163, 201, 202, 203, 216, 216, 220, 270, 270, 288, 299, 315, 320, 321, 337, 340, 350, 355, 365, 415, 426, 470, 470, 504, 505, 512, 512, 522, 528, 567, 567, 578, 598, 628, 630, 749, 766, 897, 906, 1006, 1008, 1060, 1061, 1073, 1075, 1110, 1112, 1174, 1200, 1210, 1232], "highest_longitudinal_frequency_at_gamma_cm-1": 1246, "frequencies_at_zone_boundary_cm-1": {"q = (1, 0, 0) ≡ (0, 1, 0)": [-69, -38, 41, 44, 54, 56, 57, 61, 63, 67, 78, 81, 86, 98, 114, 116, 134, 142, 151, 153, 163, 167, 188, 190, 202, 211, 216, 237, 266, 274, 299, 301, 318, 319, 319, 339, 341, 350, 359, 362, 416, 430, 470, 471, 507, 508, 511, 512, 524, 524, 567, 569, 590, 619, 631, 631, 750, 767, 918, 930, 1006, 1008, 1062, 1066, 1074, 1074, 1110, 1112, 1174, 1178, 1243, 1244], "q = (1, 0, 1/2) ≡ (0, 1, 1/2)": [-52, -52, 48, 48, 50, 50, 63, 63, 63, 63, 81, 81, 96, 96, 114, 114, 141, 141, 148, 148, 165, 165, 189, 189, 208, 208, 224, 224, 271, 271, 300, 300, 318, 318, 322, 322, 345, 345, 361, 361, 431, 431, 471, 471, 506, 506, 511, 511, 526, 526, 568, 568, 600, 600, 630, 630, 760, 760, 919, 919, 1008, 1008, 1063, 1063, 1074, 1074, 1111, 1111, 1179, 1179, 1243, 1243], "q = (0, 0, 1/2)": [-51, -51, 40, 40, 44, 44, 62, 62, 65, 65, 76, 76, 89, 89, 111, 111, 131, 131, 156, 156, 162, 162, 205, 205, 207, 207, 219, 219, 274, 274, 299, 299, 321, 321, 326, 326, 345, 345, 361, 361, 430, 430, 470, 470, 505, 505, 512, 512, 525, 525, 567, 567, 599, 599, 629, 629, 763, 763, 911, 911, 1007, 1007, 1063, 1063, 1074, 1074, 1111, 1111, 1202, 1202, 1231, 1231], "q = (1/2, 1/2, 1/2)": [29, 29, 51, 51, 63, 63, 68, 68, 78, 78, 110, 110, 125, 125, 147, 147, 160, 160, 182, 182, 195, 195, 211, 211, 221, 221, 249, 249, 262, 262, 286, 286, 293, 293, 328, 328, 358, 358, 382, 382, 413, 413, 470, 470, 503, 503, 514, 514, 541, 541, 566, 566, 576, 576, 625, 625, 755, 755, 889, 889, 995, 995, 1048, 1048, 1120, 1120, 1152, 1152, 1186, 1186, 1216, 1216], "q = (1/2, 1/2, 0)": [51, 52, 54, 62, 63, 67, 75, 75, 81, 85, 100, 105, 114, 116, 143, 151, 160, 161, 181, 185, 193, 194, 205, 216, 219, 223, 247, 248, 256, 268, 287, 287, 292, 292, 324, 333, 357, 360, 382, 383, 415, 415, 468, 469, 502, 502, 514, 514, 538, 543, 566, 566, 573, 580, 625, 626, 748, 761, 889, 890, 995, 996, 1047, 1049, 1118, 1122, 1153, 1156, 1181, 1195, 1212, 1213]}, "dispersion_cm-1": {"(ζ, 0, 0)": {"ζ = 0": [-66, -37, 0, 0, 0, 48, 60, 60, 65, 68, 70, 79, 86, 87, 107, 118, 135, 153, 154, 155, 163, 172, 202, 203, 204, 216, 216, 220, 270, 270, 288, 299, 315, 320, 324, 337, 340, 355, 365, 413, 415, 426, 470, 474, 504, 505, 512, 512, 522, 528, 567, 573, 578, 598, 628, 630, 749, 766, 897, 906, 1006, 1008, 1060, 1061, 1073, 1083, 1112, 1173, 1183, 1200, 1210, 1232], "ζ = 1/2*": [47, 50, 60, 62, 65, 66, 75, 76, 86, 90, 92, 103, 107, 121, 144, 148, 161, 162, 179, 186, 194, 194, 204, 216, 220, 223, 246, 247, 259, 266, 287, 289, 289, 294, 324, 333, 357, 360, 382, 384, 414, 416, 468, 469, 502, 503, 513, 515, 538, 542, 565, 566, 573, 580, 625, 627, 749, 761, 889, 890, 995, 995, 1047, 1049, 1118, 1122, 1151, 1157, 1182, 1196, 1211, 1213], "ζ = 1": [-69, -38, 41, 44, 54, 56, 57, 61, 63, 67, 78, 81, 86, 98, 114, 116, 134, 142, 151, 153, 163, 167, 188, 190, 202, 211, 216, 237, 266, 274, 299, 301, 318, 319, 319, 339, 341, 350, 359, 362, 416, 430, 470, 471, 507, 508, 511, 512, 524, 524, 567, 569, 590, 619, 631, 631, 750, 767, 918, 930, 1006, 1008, 1062, 1066, 1074, 1074, 1110, 1112, 1174, 1178, 1243, 1244]}, "(0, ζ, 0)": {"ζ = 0": [-68, -37, 0, 0, 0, 48, 60, 60, 65, 67, 68, 77, 86, 93, 107, 118, 142, 153, 154, 155, 163, 163, 201, 202, 203, 216, 216, 230, 270, 271, 288, 300, 315, 320, 321, 340, 345, 350, 357, 365, 417, 426, 470, 470, 505, 512, 512, 512, 522, 528, 567, 567, 578, 627, 630, 633, 749, 767, 897, 947, 1006, 1008, 1060, 1067, 1073, 1075, 1110, 1112, 1173, 1200, 1228, 1246], "ζ = 1/2*": [-69, -37, 28, 32, 48, 52, 56, 61, 66, 66, 69, 77, 87, 90, 111, 121, 139, 147, 151, 157, 160, 166, 192, 201, 201, 210, 216, 235, 267, 273, 293, 302, 317, 319, 320, 339, 343, 350, 357, 365, 416, 428, 470, 471, 506, 510, 511, 512, 522, 527, 567, 568, 583, 624, 631, 632, 750, 767, 905, 941, 1006, 1008, 1061, 1066, 1074, 1075, 1110, 1112, 1173, 1187, 1237, 1245], "ζ = 1": [-69, -38, 41, 44, 54, 56, 57, 61, 63, 67, 78, 81, 86, 98, 114, 116, 134, 142, 151, 153, 163, 167, 188, 190, 202, 211, 216, 237, 266, 274, 299, 301, 318, 319, 319, 339, 341, 350, 359, 362, 416, 430, 470, 471, 507, 508, 511, 512, 524, 524, 567, 569, 590, 619, 631, 631, 750, 767, 918, 930, 1006, 1008, 1062, 1066, 1074, 1074, 1110, 1112, 1174, 1178, 1243, 1244]}, "(0, 0, ζ)": {"ζ = 0": [-68, -37, 0, 0, 0, 48, 60, 60, 65, 67, 77, 78, 79, 86, 107, 120, 135, 153, 154, 155, 163, 163, 201, 202, 204, 216, 220, 222, 270, 270, 299, 304, 317, 320, 321, 337, 340, 350, 355, 366, 415, 444, 470, 470, 504, 505, 512, 512, 522, 528, 567, 567, 598, 599, 628, 630, 760, 766, 906, 916, 1006, 1008, 1061, 1065, 1073, 1075, 1110, 1112, 1194, 1210, 1228, 1232], "ζ = 1/4*": [-62, -41, 22, 25, 37, 47, 61, 62, 64, 67, 77, 78, 80, 89, 101, 123, 131, 142, 155, 155, 162, 162, 202, 204, 205, 213, 218, 221, 272, 272, 299, 302, 320, 320, 321, 333, 341, 348, 357, 365, 420, 440, 470, 470, 504, 505, 512, 512, 523, 527, 567, 567, 599, 599, 628, 630, 761, 765, 908, 915, 1007, 1008, 1062, 1065, 1074, 1075, 1110, 1112, 1196, 1207, 1229, 1232], "ζ = 1/2": [-51, -51, 40, 40, 44, 44, 62, 62, 65, 65, 76, 76, 89, 89, 111, 111, 131, 131, 156, 156, 162, 162, 205, 205, 207, 207, 219, 219, 274, 274, 299, 299, 321, 321, 326, 326, 345, 345, 361, 361, 430, 430, 470, 470, 505, 505, 512, 512, 525, 525, 567, 567, 599, 599, 629, 629, 763, 763, 911, 911, 1007, 1007, 1063, 1063, 1074, 1074, 1111, 1111, 1202, 1202, 1231, 1231]}}, "density_of_states": {"bin_width_cm-1": 100, "percent_of_modes": [15, 16, 14, 10, 6, 13, 3, 3, 1, 3, 6, 7, 3], "percent_imaginary": 1.1}, "mean_frequency_cm-1": null, "zero_point_energy_meV_per_atom": null, "vibrational_entropy_J_per_K_mol_atoms": null, "isochoric_heat_capacity_J_per_K_mol_atoms": null}, "structure": {"cell": {"a": 5.263, "b": 14.444, "c": 9.746}, "sites": [["Rb", "4a", 0, 0.1011, 0], ["Na", "4a", 0, 0.3611, 0.1942], ["Mg", "4a", 0, 0.1874, 0.4302], ["P", "4a", 0, 0.285, 0.7369], ["P", "4a", 0, 0.4445, 0.9092], ["O", "4a", 0, 0.2725, 0.5835], ["O", "4a", 0, 0.3963, 0.7566], ["O", "4a", 0, 0.4538, 0.38], ["O", "8b", 0.2369, 0.409, 0.9828], ["O", "8b", 0.2404, 0.2489, 0.8049]], "relaxed_in": "r²SCAN", "starting_structure": "a calculated one from the Materials Cloud three-dimensional crystals database, as copied in the data set Massive Atomic Diversity"}, "ground_state": {"method": "r²SCAN", "program": "our DFT code", "energy_above_hull_meV_per_atom": 6, "magnetic_order": "none"}, "notes_on_the_results": {"notes": ["There are imaginary modes at 4 of the 6 wavevectors that were calculated. The lowest calculated mode is 69i cm⁻¹ at the zone-boundary point q = (1, 0, 0) ≡ (0, 1, 0). It has 92% of its kinetic energy on O. O moves furthest. So the crystal would distort at 0 K, unless zero-point motion prevents it. Heat can make such a structure stable, which harmonic phonons can't show.", "The sums over the modes don't count as values, since they need every mode to be real. With every imaginary mode, which is 1.1% of all, taken as a real one of the same size, the sums over the zone give a mean frequency of 452 cm⁻¹, a zero-point energy of 84.1 meV per atom, and at 298 K an entropy of 20.9 and a heat capacity of 17.1 J/(K·mol of atoms). The lowest gap in the spectrum runs from 444 to 468 cm⁻¹.", "The remaining notes are on the crystal's structure and ground state.", "The crystal lies 6 meV per atom above another structure of this formula, a measured one (COD 4127085) in space group Pna2_1."]}, "run_times": {"this_property": ["Our DFT code, r²SCAN single point (24 atoms, 48 k-points): 22 s on 4 vCPUs (AMD EPYC).", "Our DFT code, r²SCAN single point, 182 runs: from 8 s (24 atoms, 48 k-points) to 32 s (48 atoms, 24 k-points) on 16 vCPUs, summing to 56 min.", "Our DFT code, r²SCAN DFPT permittivity and Born charges with their ground state (24 atoms, 45 k-points, further k-points of its own for the field's response): 19 s on 16 vCPUs (Intel Xeon).", "phonopy, phonon spectrum and thermal properties from given force constants (24 atoms): 15 s on 4 vCPUs (Intel Xeon).", "phonopy, phonon density of states from given force constants (24 atoms): 5 s on 4 vCPUs (Intel Xeon).", "phonopy, phonon dispersion from given force constants (24 atoms): 2 s on 4 vCPUs (Intel Xeon).", "Together these used 15 vCPU-hours."]}}